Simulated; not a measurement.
{"formula": "Ir3Te2Se6", "space_group": "R-3", "property": "orbital make-up of the electronic states", "method": {"name": "r²SCAN, with Löwdin's projections of the states", "program": "our DFT code", "known_error": "In our tests on 61 crystals, our DFT code and VASP agreed within 0.05 eV on a centre and 1 point on a share nine times in ten, but another choice of orbitals often changes a share by 10 to 60% of itself, and typically moves a centre by 0.1 eV, or by 0.3 for an early metal's d and 0.7 for a metal's p."}, "notes": ["Our DFT code projects the states on free atoms' orbitals, made orthogonal by Löwdin's method, and our own script averages over energy, so counts and shares are approximate.", "A shell's centre is the mean energy of the middle 80% of its filled states, over all its element's atoms, and its marks are the means around their 10% and 90% points. Its count includes its share of the bonds, so a formally empty shell has one too.", "Energies are from the Fermi level, and states are counted down to −12 eV, or −17 for Te 5s, Te 5p and Se 4p. A shell may have gaps between its marks, so its centre is a mean and needn't be a level. Weight in a distant band can pull a mark far out, and the centre too.", "Densities of states are of both spins, and are converged to about 5%, except beside narrow peaks and in dips. Those at the Fermi level are averaged over about 0.1 eV, so beside a steep edge they take in its tail.", "The rest of the states lies in shells that aren't named, such as most elements' outer s, or in no orbital, as between the atoms. Most metals' empty p shells aren't projected on, so their neighbours' counts and shares take in part of that weight.", "These states are calculated without spin–orbit coupling, which would split Ir 5d, Se 4p and Te 5p."], "values": {"filled_shells": {"Ir 5d": {"electrons_per_atom": 7.8, "centre_eV": -3.92, "lower_mark_eV": -6.4, "upper_mark_eV": -2.0}, "Te 5s": {"electrons_per_atom": 1.8, "centre_eV": -13.22, "lower_mark_eV": -14.7, "upper_mark_eV": -7.8}, "Te 5p": {"electrons_per_atom": 3.9, "centre_eV": -5.36, "lower_mark_eV": -8.1, "upper_mark_eV": -2.5}, "Se 4p": {"electrons_per_atom": 4.2, "centre_eV": -4.47, "lower_mark_eV": -7.3, "upper_mark_eV": -1.7}}, "states_at_the_fermi_level_per_eV_per_atom": 0.38, "mean_states_per_eV_per_atom_in_ranges_from_the_fermi_level": {"−1.5 to 0 eV": 0.21, "−0.3 to 0 eV": 0.26, "0 to 0.3 eV": 0.61, "0 to 1.5 eV": 0.66}, "shares_at_the_fermi_level_percent": {"Se 4p": 43, "Ir 5d": 33, "Te 5p": 11, "Te 5s": 5, "the rest": 8}, "states_at_the_fermi_level_per_eV_per_atom_of_its_element": {"Ir 5d": 0.46, "Te 5s": 0.098, "Te 5p": 0.24, "Se 4p": 0.3}}, "structure": {"cell": {"a": 8.954, "c": 10.286}, "sites": [["Ir", "9d", 0.5, 0, 0.5], ["Te", "6c", 0, 0, 0.1347], ["Se", "18f", 0.0106, 0.2659, 0.3741]], "relaxed_in": "r²SCAN", "starting_structure": "a calculated one, made by putting other elements into a structure from the Materials Project or the Crystallography Open Database and relaxing it with the learned potential PET-OMat"}, "ground_state": {"method": "r²SCAN", "program": "our DFT code", "energy_above_hull_meV_per_atom": 42, "magnetic_order": "none"}, "notes_on_the_results": {"notes": ["Within 1.5 eV of the Fermi level the density of states, per eV and atom and averaged over about 0.1 eV, is highest (0.82) at +0.55 eV. Unaveraged, it is under 0.002, as in a gap or a very light band, from about −1.14 to −0.64 eV."]}, "run_times": {"this_property": ["Our DFT code, r²SCAN single point with density of states (11 atoms, 6×6×6 k-mesh, 11×11×11 k-mesh for the density of states): 36 s on 16 vCPUs (AMD EPYC)."]}}